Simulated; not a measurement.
{"formula": "Ba8CuSi16", "space_group": "Pm", "property": "Bader charges", "method": {"name": "r²SCAN, with Bader's analysis of the density", "program": "our DFT code", "known_error": "In our tests on over 100 crystals, our DFT code's and VASP's mean charges of an element differed by 0.01 e in the median, and by about 0.3 e at most, in perchlorates, where our DFT code's match a calculation with all the electrons."}, "notes": ["Sites are numbered by element in the order of the structure's list, and are given only where an element's atoms differ by 0.05 e or more.", "A Bader charge is not an oxidation state: in a salt it's usually smaller, and in an alloy it also counts how the atoms share the space.", "Our own script averages the atoms' charges, and gives any maximum of the density on a bond between two like atoms of a non-metal or metalloid to those atoms.", "Electrons between the atoms, as in an electride, count as an atom's unless the density has a maximum there."], "structure": {"cell": {"a": 9.215, "b": 6.76, "c": 11.572, "beta": 90.51}, "sites": [["Ba", "1a", 0, 0, 0], ["Ba", "1a", 0.148, 0, 0.604], ["Ba", "1a", 0.4667, 0, 0.3265], ["Ba", "1a", 0.6538, 0, 0.7211], ["Ba", "1b", 0.1249, 0.5, 0.2206], ["Ba", "1b", 0.2924, 0.5, 0.8192], ["Ba", "1b", 0.63, 0.5, 0.1096], ["Ba", "1b", 0.7896, 0.5, 0.5091], ["Cu", "1a", 0.7154, 0, 0.139], ["Si", "1a", 0.046, 0, 0.3211], ["Si", "1a", 0.3387, 0, 0.8784], ["Si", "1a", 0.5404, 0, 0.0058], ["Si", "1a", 0.8318, 0, 0.444], ["Si", "1b", 0.2261, 0.5, 0.503], ["Si", "1b", 0.439, 0.5, 0.3824], ["Si", "1b", 0.7291, 0.5, 0.8244], ["Si", "1b", 0.9419, 0.5, 0.9463], ["Si", "2c", 0.3276, 0.1795, 0.0574], ["Si", "2c", 0.4411, 0.3236, 0.5616], ["Si", "2c", 0.8371, 0.1955, 0.2722], ["Si", "2c", 0.9439, 0.3236, 0.7671]], "relaxed_in": "r²SCAN", "starting_structure": "a calculated one from the Materials Project"}, "values": {"mean_charges_e": {"Ba": 1.33, "Cu": -0.53, "Si": -0.63}, "charges_of_unlike_sites_e": {"Si1": -0.57, "Si2": -0.6, "Si3": -0.45, "Si4": -0.73, "Si5": -0.54, "Si6": -0.72, "Si7": -0.54, "Si8": -0.69, "Si9": -0.68, "Si10": -0.72, "Si11": -0.49, "Si12": -0.73}, "mean_basin_volumes_Å3": {"Ba": 29.0, "Cu": 19.7, "Si": 29.3}}, "ground_state": {"method": "r²SCAN", "program": "our DFT code", "energy_above_hull_meV_per_atom": 31, "magnetic_order": "none"}, "notes_on_the_results": {"notes": ["The remaining notes are on the crystal's structure and ground state.", "The ground state's Fermi level lies about 0.4 eV above a gap of about 0.7 eV, with 1 electron between them for every 25 atoms."]}, "run_times": {"this_property": ["Our DFT code, r²SCAN single point with Bader charges (25 atoms, 120 k-points): 46 s on 16 vCPUs (AMD EPYC)."]}}